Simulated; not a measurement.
{"reaction": "[Li(OtBu)]2 → 2 Li(OtBu)", "what": "Splitting the dimer of (tert-butoxo)lithium, in the gas", "ligands": {"OtBu": "tert-butoxo"}, "about": "Each species is calculated as one uncharged molecule in vacuum, in its lowest form found, whatever its form in a real solid, liquid or vapour. Molecules are chosen to fill series, and some have never been made.", "series": ["Splitting the dimer of M(OtBu), in the gas", "Splitting the dimer of LiZ, in the gas"], "method": {"program": "The DFT code, in Gaussian basis sets, with all electrons and scalar relativity (X2C).", "structures": "Shapes, conformers and spins were searched with the learned potential OrbMol-v2. The lowest few of each spin were then relaxed in PBE0-D3(BJ), which also gave the harmonic vibrations. That used x2c-TZVPPall on C and H, and the energies' basis on other atoms.", "energies": "Single points on those structures, each with a search for lower electronic states, in x2c-TZVPPall (quadruple zeta from K on) with added diffuse functions, and with no counterpoise correction. Open shells are unrestricted, and so is a singlet where that lowers it. Each species has the spin that is lowest in ωB97M-V, which is the main method. ωB97M(2) is a double hybrid.", "CCSD(T)": "On restricted Hartree–Fock orbitals, in x2c-TZVPPall, plus MP2's change on going to x2c-QZVPPall with added diffuse functions. Hf to Hg instead have cc-pwCVTZ-PP and cc-pwCVQZ-PP, with core potentials. The valence is correlated, with any shells just under it, and the rest is frozen. It isn't extrapolated to a complete basis.", "thermal_terms": "An ideal gas at 1 bar, of rigid rotors with PBE0-D3(BJ)'s unscaled harmonic vibrations. The entropy of modes under about 100 cm⁻¹ is damped by Grimme's formula. Only one conformer counts, so entropies and free energies of floppy molecules are rough. All the methods share these terms, and the spin–orbit shift.", "charges_and_bond_orders": "Intrinsic charges and spin populations come from the DFT code's own form of intrinsic atomic orbitals, and bond orders are Wiberg–Mayer indices in similar orbitals.", "spin_orbit_coupling": "Only degenerate radicals' first-order lowering is counted, from their PBE0 orbitals, or for a free atom from the DFT code's built-in PBE atom."}, "check_against_measurements": "This reaction counts as unchecked, as the check had too few cases like it. On 20 measured enthalpies of splitting dimers (halides of Li, Na, K, Al, Ga, In, Sn and Fe, and Al2Me6), ωB97M-V is off by a mean of 5 kJ/mol (3.1%), and passes the marks that were set beforehand.", "check_of_the_search": "Of 139 random reactions that were searched again, with 2.5 times the effort and other random starts, 0 of 263 species and 2 of 32 saddles came out over 4 kJ/mol lower. The largest fall in a barrier was 41 kJ/mol (13%). The reaction enthalpies moved by a mean of 0.1 kJ/mol (0.04%). That leaves out 1 whose repeat hadn't ended.", "products_less_reactants": {"enthalpy_at_298_K_kJ_per_mol": {"ωB97M-V": 236.3, "PBE0-D3(BJ)": 244.0, "r²SCAN-D4": 236.5, "ωB97M(2)": 235.8, "CCSD(T)": 240.1}, "agreement": "The 5 values agree on its sign. They span 8 kJ/mol, or 3% of ωB97M-V's.", "its_parts_kJ_per_mol": {"ωB97M-V electronic energy": 242.2, "spin–orbit shift": 0.0, "PBE0-D3(BJ) zero-point energy": -5.7, "heating to 298 K": -0.3}, "PBE0-D3(BJ)_entropy_at_298_K_J_per_mol_K": 152, "ωB97M-V_Gibbs_energy_at_1_bar_kJ_per_mol": {"298 K": 191, "500 K": 157, "700 K": 122}, "D3(BJ)_dispersion's_part_of_PBE0's_value_kJ_per_mol": 13.3}, "ceilings_on_the_rate": {"method": "A rough ceiling, as no path was searched: the equilibrium constant, times the rate at which the two products would rejoin if every collision of hard spheres 5 Å across did so, and at most kT/h. A barrier to rejoining, a change of spin or the need to line up makes the real rate lower, perhaps by powers of ten. It's the forward rate alone, in the high-pressure limit, so a small molecule at a reactor's pressure can be far slower, and a surface far faster. The rates aren't checked against measurements, and an error of 10 kJ/mol changes one 8-fold at 300 °C. The methods share their entropies, whose error can be tenfold too, and isn't in the spread.", "200 °C": {"log10_of_the_rate_per_s": {"ωB97M-V": -8.3, "PBE0-D3(BJ)": -9.2, "r²SCAN-D4": -8.3, "ωB97M(2)": -8.3, "CCSD(T)": -8.7}, "spread_across_methods_in_powers_of_ten": 0.9, "in_ωB97M-V": {"set_by": "the products' parting", "ΔH_kJ_per_mol": 234, "log10_of_the_prefactor_of_exp(−ΔH/RT)_per_s": 17.5}}, "300 °C": {"log10_of_the_rate_per_s": {"ωB97M-V": -3.7, "PBE0-D3(BJ)": -4.4, "r²SCAN-D4": -3.7, "ωB97M(2)": -3.6, "CCSD(T)": -4.0}, "spread_across_methods_in_powers_of_ten": 0.7, "in_ωB97M-V": {"set_by": "the products' parting", "ΔH_kJ_per_mol": 232, "log10_of_the_prefactor_of_exp(−ΔH/RT)_per_s": 17.5}}, "400 °C": {"log10_of_the_rate_per_s": {"ωB97M-V": -0.4, "PBE0-D3(BJ)": -1.0, "r²SCAN-D4": -0.5, "ωB97M(2)": -0.4, "CCSD(T)": -0.7}, "spread_across_methods_in_powers_of_ten": 0.6, "in_ωB97M-V": {"set_by": "the products' parting", "ΔH_kJ_per_mol": 231, "log10_of_the_prefactor_of_exp(−ΔH/RT)_per_s": 17.5}}}, "species": [{"species": "[Li(OtBu)]2", "name": "(tert-butoxo)lithium dimer", "formula": "C8H18Li2O2", "spin": "singlet", "starts_relaxed": {"by the learned potential": 56, "by DFT, until clearly higher": 1}, "in_PBE0-D3(BJ)": {"bonds_to_the_centre": [{"ligand": "OtBu", "count": 2, "binds": "bridging", "distances_Å": {"Li–O": [1.773, 1.773]}, "sum_of_those_bonds'_orders": 0.31, "ligand's_intrinsic_charge_e": -0.87}], "angles_degrees": {"O–Li–O": [101]}, "distance_between_the_centres_Å": 2.243, "bond_order_between_the_centres": 0.0, "centre's_charge_e": {"intrinsic": 0.87, "Bader": 0.9}, "dipole_moment_D": 0.14, "highest_filled_level_eV": -6.25, "orbital_gap_eV": 5.66, "zero_point_energy_kJ_per_mol": 664.6, "entropy_at_298_K_J_per_mol_K": 521, "strongest_harmonic_infrared_bands_[cm⁻¹,km/mol]": [[626, 208], [1047, 316], [1253, 451], [3113, 178], [3120, 188]], "atoms_Å": "Li 0.000 0.000 0.000; C 1.766 -0.655 -3.281; C 2.216 -0.783 -1.825; C 3.690 -0.387 -1.715; C 2.055 -2.235 -1.373; O 1.448 0.045 -1.022; H 1.874 0.380 -3.614; H 0.713 -0.930 -3.370; H 2.348 -1.295 -3.951; H 3.823 0.647 -2.047; H 4.017 -0.460 -0.676; H 4.337 -1.021 -2.326; H 2.361 -2.336 -0.329; H 2.651 -2.926 -1.974; H 1.007 -2.537 -1.457; Li 1.408 1.701 -0.392; C -1.567 1.588 2.453; C -0.802 2.464 1.459; C 0.120 3.408 2.232; C -1.800 3.288 0.643; O -0.052 1.664 0.613; H -0.865 0.985 3.033; H -2.240 0.914 1.914; H -2.170 2.177 3.148; H 0.847 2.828 2.806; H 0.665 4.050 1.534; H -0.429 4.053 2.921; H -1.265 3.917 -0.073; H -2.416 3.934 1.274; H -2.459 2.624 0.080"}}, {"species": "Li(OtBu)", "name": "(tert-butoxo)lithium", "formula": "C4H9LiO", "spin": "singlet", "starts_relaxed": {"by the learned potential": 24, "by DFT, until clearly higher": 1}, "in_PBE0-D3(BJ)": {"bonds_to_the_centre": [{"ligand": "OtBu", "count": 1, "distances_Å": {"Li–O": 1.584}, "bond_order": 0.26, "relaxed_force_constant_N_per_m": 258, "ligand's_intrinsic_charge_e": -0.93}], "centre's_charge_e": {"intrinsic": 0.93, "Bader": 0.91}, "dipole_moment_D": 5.51, "highest_filled_level_eV": -5.86, "orbital_gap_eV": 4.82, "zero_point_energy_kJ_per_mol": 329.5, "entropy_at_298_K_J_per_mol_K": 337, "strongest_harmonic_infrared_bands_[cm⁻¹,km/mol]": [[115, 139], [1126, 102], [1291, 290], [3029, 89], [3115, 235]], "atoms_Å": "Li 0.000 0.000 0.000; C 2.022 -2.996 1.031; C 1.778 -1.641 1.702; C 3.119 -0.927 1.892; C 1.132 -1.867 3.071; O 0.951 -0.876 0.916; H 2.678 -3.639 1.624; H 2.479 -2.845 0.051; H 1.070 -3.512 0.888; H 2.956 0.044 2.367; H 3.811 -1.504 2.512; H 3.587 -0.756 0.920; H 0.950 -0.906 3.557; H 1.760 -2.475 3.729; H 0.171 -2.373 2.946"}}], "notes_on_the_results": {"remarks": ["The dimer is bridged by 2 OtBu."]}, "run_times": ["search over shapes, conformers and spins, with the learned potential OrbMol-v2, 2 runs (15 to 30 atoms): 25 to 213 s each on 4 vCPUs (AMD EPYC, Intel Xeon).", "PBE0-D3(BJ) relaxations and vibrations, in the DFT code (30 atoms): 181 s on 16 vCPUs (AMD EPYC).", "single points in four functionals, with PBE0's charges and bond orders, in the DFT code (30 atoms): 146 s on 16 vCPUs (AMD EPYC).", "PBE0-D3(BJ) relaxations and vibrations, in the DFT code (15 atoms): 124 s on 4 vCPUs (AMD EPYC).", "single points in four functionals, with PBE0's charges and bond orders, in the DFT code (15 atoms): 124 s on 4 vCPUs (AMD EPYC).", "CCSD(T) in a triple-zeta basis, and MP2 in a quadruple-zeta one, in the DFT code (30 atoms): 38 s on one H200.", "CCSD(T) in a triple-zeta basis, and MP2 in a quadruple-zeta one, in the DFT code (15 atoms): 56 s on 16 vCPUs (AMD EPYC)."]}